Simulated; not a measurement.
{"film": "Ru", "face": "Ru(0001)", "precursor": "Ru3(CO)12", "co_reactants": ["O2", "H2"], "about": "A calculated cycle of thermal atomic layer deposition (ALD), in growth on one face of the film itself, so it says nothing of nucleation on another material. Its values are calculated, and use a measurement only where they say so. The precursor and the process may never have been tried, and volatility wasn't calculated. * marks an adsorbed species, (g) a gas and (s) a solid. Formulas show which atoms are joined, and no multiple bonds.", "caveat": "In rev-vdW-DF2's tests of this slab with Cl, CO and an adatom, a finer k-mesh than the energies' moved an energy of adsorption by up to 0.01 eV (0.5%), a wider cell (where the site was the same) by 0.01 eV (0.6%), and more held layers by 0.07 eV (3.3%), where the percentages are of those energies' mean size.", "series": ["Thermal ALD on Ru(0001) with O2 and then H2, in which the metal's precursor changes", "Thermal ALD on Ru(0001) from Ru3(CO)12, in which the co-reactant changes", "Thermal ALD from Ru3(CO)12 and O2 and then H2, in which the film or its face changes"], "conditions": "Ru3(CO)12 at 10 Pa for 2 s, then O2 at 100 Pa for 10 s, then H2 at 100 Pa for 10 s, each followed by 5 s in vacuum. Single Ru(CO)4 units are in equilibrium with larger molecules, which are taken to land as such units with no barrier.", "method": {"slab": "The slab was cut from the crystal at rev-vdW-DF2's lattice (a = 2.711, c = 4.276 Å), and is 6.4 Å thick, with its lowest 50% of atoms held.", "dft": "Plane-wave PAW DFT in our DFT code. Each adsorbed fragment and each step was calculated alone on a slab about 11 to 14 Å wide. Learned potentials proposed poses and paths, and rev-vdW-DF2 gave the structures and the adsorbates' harmonic vibrations. r²SCAN+rVV10, optB88-vdW and RPBE are single points on those. optB88-vdW is close kin to rev-vdW-DF2, so their agreement shows little. RPBE has no dispersion, and can leave a molecule unbound on those structures, which acts as a false barrier to its landing, so its kinetics means little for bulky precursors.", "network": "The steps were listed by rule: the loss of each ligand, the scissions of small fragments, chosen transfers of H and of ligands, and the ways to volatile products. A step outside that list may be faster. A metal complex or silane that any of our cycles doses is taken only in the pose in which it lands, even where a step makes it on the face. Some have a form that is lower by 0.2 to about 2 eV, so such a step can be far too slow. No step here joins C* to C2*, which can matter. ", "rates": "Harmonic transition-state theory, on the adsorbates' own modes less a saddle's lowest, with those under 50 cm⁻¹ raised to that, and ideal gases with their full entropy. There's no tunnelling, and equivalent paths count once. Diffusion and a molecule's landing in its adsorbed state are assumed to have no barrier. An atom joins or leaves a solid, with no barrier, as a bare adatom. On a flat face a lone one usually lies well above the solid, so the last ligand may leave more easily at a real step or island. A metal atom can also do so with one of the face's O, as at a kink, and in a further run with one halogen. Either can give etching, which may or may not be real. Where DFT's layers of a compound film's own elements, or of Al or Zn, gather into islands, atoms also pass straight between those and the solids, which can speed etching as well as growth, though a step's values are a lone adatom's. Other atoms first have to leave theirs.", "simulation": "Our own mean-field rate equations, with 15 sites a nm² and nothing fitted to measurements, ran from the clean face for up to 100 cycles. Residues can go on building up for thousands, so even a growth that isn't marked as still changing may later fall, or stop. By-products never return, one with a metal, Si or B but no C or H leaves no faster than its vapour pressure in that functional allows (where it isn't also a reactant, and the calculated solids and 100 Pa of O2 can make it up; RPBE's is often many powers of ten above the others', and can give false etching), and the face keeps its structure. In a cycle, residues stay on top and block the face, and a solid that their chemical potentials favour is only noted. The precursor was also run by itself, on the steps that all its cycles on this face share, and once more with its metal's carbides, nitrides, oxides and phosphides free to grow and one atomic layer of the film within reach. Any carbon of its own can also become graphite, with no barrier, in a third such run, and in no other. In those three its own O, and its N except on a nitride, are crowded as its other fragments are. No other solid has a surface of its own, so the model can miss the growth of an oxide that ends a real window. The cycles ended sooner only where they repeated exactly, or were very slow to integrate. Any others are marked as still changing if their deposit varied by over 5% plus 0.005 atoms a nm² in the last 30, unless they swing. A swing's mean can depend on the time steps. Bare foreign adatoms that are under 1e-20 a site name no solid, unless the face also holds islands of them, or bare carbon chains.", "crowding": "A fragment's binding weakens as in DFT's layers of it, or of one with the same two or more atoms other than H, and steeply beyond the densest, which a small cell can make too sharp for a large ligand. Any other, and NH3, is raised by the layer's spreading pressure times its van der Waals footprint, and if it's volatile by at most its binding. Any attraction in DFT's layers is left out, unless single atoms gather into islands. A gas with a calculated vapour pressure counts as volatile above 1e-4 Pa, a sharp switch that can itself start or stop the growth. Only this cycle's own layers lend their curves, so another cycle on this face may crowd the same fragment differently. A molecule that may lie on top of the layer takes almost no room, so one that evaporates slowly can pile up past a layer. A metal complex's saddle is raised as its reactants are, and any other by the mean of its two sides. There are no hydrogen bonds between unlike species, so NH3 and H2O are hindered too much. In 5678 of our rev-vdW-DF2 calculations of a fragment or a saddle in a layer of another, made after this rule was chosen, the mean rise was 0.52 eV, and 0.80 eV by this rule, whose mean error was 0.50 eV (77% of the rises' mean size). 40% of those layers were of O, CO, Cl or F, and 75% on pure metals. A full layer can jam, since a step's products need their whole size in it, which can give a false lack of growth. Growth can be very sensitive to those sizes: making one residue 7% smaller cut one cycle's a hundredfold, and giving fragments that differ only in H their own sizes, in place of one, moved some onsets by over 200 K, in several functionals alike. The model also assumes that H crowds only H, that bare metal atoms crowd only each other, that a co-reactant's own O, N, halogen, Si, B, Al or Zn species crowd only each other (but for O beside a halide or oxide precursor), and that all the rest crowd each other. In DFT's layers those groups do crowd each other. The assumption stands in for a real layer's defects and for reactions on top of it, so the groups' amounts can add up to more than a real face holds. One further run has a single group."}, "checks_against_measurements": ["This model missed our pass mark against published processes (70% of each outcome right, and temperatures within 50 K, better than guessing their median and 75% in order). So did an earlier version, whose cases guided its changes. It ran at its own doses, on flat faces, and is fitted to no case, but wasn't built blind to any. Growth counted, self-limited or not, at any temperature that the paper tried, unless one foreign solid stayed favoured. The figures are rev-vdW-DF2's. Its new cases are too few for a pass. Of 6 processes that grew the metal, it grew it in 3, but all of those are just old cases with one more dose. In 6 that grew an oxide or a nitride, it grew no metal, but nothing else either. For 7 precursors, its temperatures of decomposition were a mean 219 K from the published ones (42% of the absolute temperature; +162 K with its sign), or 120 K (23%; +40 K) if their carbon can become graphite, against 85 K for guessing their median. Many of the published ones are only upper bounds, and one is disputed. On the old cases, which are no test of the changes, it grew the metal in 19 of the 24 that did (RPBE in 4, and rev-vdW-DF2 in 2 if every adsorbate crowds every other), and wrongly in 3 of the 11 that didn't. It was off by 78 K (16%; +58 K) in 18 lowest reported temperatures of growth, against 47 K for guessing, and by 267 K (50%; +255 K) in 8 of decomposition, or 126 K (24%; +37 K) with graphite, against 86 K. Temperatures outside 50 to 650 °C count as those ends, and without graphite 9 of the 15 precursors didn't decompose below 650 °C. Most of the processes that grew the metal burn the ligands of Ru, Rh or Ir, and none confirms the model's growth from a chloride, or of a silicide or an aluminide.", "Against the tabulated enthalpies of 26 whole reactions of 12 precursors (halides, carbonyls and RuO₄), for each molecule of precursor, the mean absolute error was 1.57 eV (47% of the mean size) in rev-vdW-DF2, 1.59 (47%) in r²SCAN+rVV10, 1.94 (57%) in optB88-vdW and 1.76 (52%) in RPBE. Every one was too far uphill in every method, so the methods' spread doesn't show this error. VASP repeated three of them in all but RPBE, and was a further 0.05 to 0.36 eV uphill (2% to 13% of the error). In rev-vdW-DF2, 93 differences between them of over 0.3 eV (5.1 on average) were 15% off, and 95% had the right sign. So rev-vdW-DF2 missed our pass mark (0.5 eV and 15%). For 3 that burn two precursors' ligands, the mean absolute error was 5.53 eV (8.9% of the mean size) in rev-vdW-DF2, 4.46 (7.1%) in r²SCAN+rVV10, 5.67 (9.1%) in optB88-vdW and 4.88 (7.8%) in RPBE. So rev-vdW-DF2 missed our pass mark (the same).", "Against 15 barriers of small molecules on Ru, Rh, Ir and NiAl, derived from measurements (three are those of functionals that match molecular beams, one of them RPBE), the mean absolute error was 0.41 eV (46% of the mean size) in rev-vdW-DF2, 0.50 (55%) in r²SCAN+rVV10, 0.35 (39%) in optB88-vdW and 0.16 (18%) in RPBE. On average rev-vdW-DF2 put the 7 from the gas 0.56 eV (77%) too low, the 5 splittings on the surface 0.29 eV (31%) too low and the 3 recombinations 0.28 eV (22%) too high. In rev-vdW-DF2, 29 differences between them of over 0.2 eV (0.87 on average) were 58% off, and 86% had the right sign. So rev-vdW-DF2 missed our pass mark (0.2 eV and 25%, with differences under 50% off and 85% right in sign). RPBE met it. Trends between faces are barely tested. No measured case had a halogen, a precursor or a large ligand, or was on Mo or a silicide.", "Against 9 binding energies of H, O and small molecules on Ru, Rh and Ir, derived from measurements, the mean absolute error was 0.33 eV (29% of the mean size) in rev-vdW-DF2, 0.49 (43%) in r²SCAN+rVV10, 0.33 (29%) in optB88-vdW and 0.29 (25%) in RPBE. In rev-vdW-DF2, all of them were too strong. RPBE's error is mostly that of NH₃ and two alkanes, which it binds too weakly or not at all. In rev-vdW-DF2, 7 differences between them of over 0.2 eV (0.61 on average) were 25% off, and 100% had the right sign. So rev-vdW-DF2 missed our pass mark (0.2 eV and 25%, with differences under 50% off and 85% right in sign). Trends between faces are barely tested. No measured case had a halogen, a precursor or a large ligand, or was on Mo or a compound."], "this_network": {"fragments": 45, "steps": {"with a saddle": 80, "with no saddle on their lowest proposed path": 3, "with an estimated top": 2}, "layers": 10}, "how_steps_are_given": "Each functional's list is the reaction energy and the barrier (electronic, in eV), and log10 of the rate constant per second at 200, 300 and 400 °C. All are for the bare face, and count from reactants that lie apart, so crowding changes them. A rate is the constant times each reactant's coverage, and a landing's is for one site at its dose's pressure. The bonds and the prefactor are rev-vdW-DF2's, and the prefactor goes with the electronic barrier at 300 °C. The lists of fastest steps rank only scissions, chosen transfers and desorption, and not additions or most other reverse steps, which may be faster.", "cycle": {"simulation": "rev-vdW-DF2's at 75 °C", "outcome": "self-limited growth", "its last cycle's balance for each Ru atom, to two figures, without traces but with side reactions, which an endless supply of gas can make huge": "0.33 Ru3(CO)12(g) + 2 O2(g) → Ru(s) + 4 CO2(g) + 0.051 CO(g)", "route": "One closed route along that cycle's net flows, for one unit of Ru. Others run beside it, so its net reaction needn't be the balance. On balance this route takes up no H2.", "net": {"reaction": "1/3 Ru3(CO)12(g) + 2 O2(g) → Ru(s) + 4 CO2(g)", "electronic energy, and free energy at 200, 300 and 400 °C with each gas at 1 bar, in eV": {"rev-vdW-DF2": [-9.58, -10.32, -10.49, -10.65], "r²SCAN+rVV10": [-9.48, -10.22, -10.39, -10.55], "optB88-vdW": [-9.4, -10.15, -10.31, -10.47], "RPBE": [-9.5, -10.24, -10.4, -10.57]}, "agreement": "The functionals agree on the sign at 300 °C, where they differ by up to 0.18 eV, or 2% of its mean size.", "by_other_methods": {"about": "Enthalpy at 298 K, partly from measurement. The gases and the solid's free atoms are in each method, in Gaussians, with rev-vdW-DF2's vibrations. The atoms condense by their elements' measured enthalpies of sublimation (CRC Handbook, 2000), and a compound forms from its elements in rev-vdW-DF2. It has no spin–orbit coupling, whose lowering of a heavy atom would put deposition further downhill. No rate or simulation uses it. Against the tabulated enthalpies of 12 reductions of gaseous halides and oxides by H₂, the mean absolute error was 0.46 eV (20% of the mean size) in ωB97M-V, 0.55 (23%) in ωB97M(2) and 0.35 (15%) in CCSD(T). So ωB97M-V missed our pass mark (0.5 eV and 15%). On the 26 reactions by which the slabs' methods were checked, the mean absolute error was 0.72 eV (21% of the mean size) in ωB97M-V, 0.85 (25%) in ωB97M(2) and 0.32 (9.4%) in CCSD(T). On the 3 that burn ligands, the mean absolute error was 1.68 eV (2.7% of the mean size) in ωB97M-V, 1.68 (2.7%) in ωB97M(2) and 0.32 (2.1%) in CCSD(T) (on the 1 that gave a value). No scored case had Rh or Ir.", "enthalpy_at_25_°C_eV": {"ωB97M-V": -10.16, "ωB97M(2)": -9.14}}}, "doses": [{"dose": "Ru3(CO)12", "sum": "1/3 Ru3(CO)12(g) → Ru(s) + 4 CO*", "steps": [{"step": "Ru3(CO)12(g) → 3 Ru(CO)4*", "times": "1/3", "rev-vdW-DF2": [-8.9, 0.0, 3.5, 3.4, 1.7], "r²SCAN+rVV10": [-10.4, 0.0, 3.5, 3.5, 3.3], "optB88-vdW": [-8.04, 0.0, 3.5, 3.4, 1.8], "RPBE": [-4.17, 0.0, -3.2, -6.9, -9.4]}, {"step": "Ru(CO)4* → Ru(CO)3* + CO*", "rev-vdW-DF2": [-0.49, 0.24, 11.0, 11.5, 11.9], "r²SCAN+rVV10": [-0.46, 0.36, 9.8, 10.5, 11.0], "optB88-vdW": [-0.59, 0.1, 12.5, 12.8, 12.9], "RPBE": [-0.72, 0.0, 13.0, 13.1, 13.1], "bonds_at_the_saddle": "Ru–O 2.75 Å", "log10_prefactor": 13.6}, {"step": "Ru(CO)3* → Ru(CO)2* + CO*", "note": "Its top isn't a converged saddle, but is held where a learned potential's was.", "rev-vdW-DF2": [-0.11, 0.21, 11.0, 11.3, 11.6], "r²SCAN+rVV10": [-0.18, 0.24, 10.7, 11.1, 11.4], "optB88-vdW": [-0.08, 0.23, 10.8, 11.2, 11.5], "RPBE": [-0.05, 0.26, 10.4, 10.9, 11.2], "log10_prefactor": 13.2}, {"step": "Ru(CO)2* → Ru(CO)* + CO*", "rev-vdW-DF2": [0.18, 0.41, 9.1, 9.9, 10.5], "r²SCAN+rVV10": [0.25, 0.51, 8.0, 9.0, 9.7], "optB88-vdW": [0.07, 0.33, 10.0, 10.6, 11.1], "RPBE": [-0.23, 0.13, 12.1, 12.4, 12.6], "bonds_at_the_saddle": "Ru–O 3.27 Å", "log10_prefactor": 13.5}, {"step": "Ru(CO)* → Ru* + CO*", "rev-vdW-DF2": [-0.19, 0.27, 10.0, 10.5, 10.9], "r²SCAN+rVV10": [-0.21, 0.27, 9.9, 10.5, 10.8], "optB88-vdW": [-0.22, 0.26, 10.1, 10.5, 10.9], "RPBE": [-0.22, 0.31, 9.6, 10.2, 10.6], "bonds_at_the_saddle": "Ru–C 2.84 Å", "log10_prefactor": 12.9}, {"step": "Ru* → Ru(s)", "reaction_energy_eV": {"rev-vdW-DF2": -1.34, "r²SCAN+rVV10": -1.37, "optB88-vdW": -1.26, "RPBE": -1.24}}]}, {"dose": "O2", "sum": "2 O2(g) + 4 CO* → 4 CO2(g)", "steps": [{"step": "O2(g) → O2*", "times": "2", "rev-vdW-DF2": [-1.0, 0.0, 5.2, 5.1, 5.1], "r²SCAN+rVV10": [-0.82, 0.0, 5.2, 5.1, 5.1], "optB88-vdW": [-1.02, 0.0, 5.2, 5.1, 5.1], "RPBE": [-0.36, 0.0, 5.2, 5.0, 4.7]}, {"step": "O2* → 2 O*, with no saddle by assumption", "times": "2", "note": "Many starts of O2* fell apart as they relaxed on the learned potential PET-MAD, so the simulation lets it split and rejoin with no saddle, beside any path that has one. DFT didn't test that.", "reaction_energy_eV": {"rev-vdW-DF2": -5.12, "r²SCAN+rVV10": -5.59, "optB88-vdW": -5.11, "RPBE": -4.73}}, {"step": "CO* + O* → CO2*", "times": "4", "rev-vdW-DF2": [1.39, 1.67, -4.9, -1.8, 0.4], "r²SCAN+rVV10": [1.45, 1.85, -6.7, -3.3, -0.9], "optB88-vdW": [1.46, 1.68, -5.0, -1.9, 0.3], "RPBE": [1.5, 1.68, -4.9, -1.8, 0.3], "bonds_at_the_saddle": "O–C 1.69 Å", "log10_prefactor": 12.9}, {"step": "CO2* → CO2(g)", "times": "4", "rev-vdW-DF2": [0.5, 0.5, 10.9, 11.8, 12.4], "r²SCAN+rVV10": [0.74, 0.74, 8.3, 9.7, 10.6], "optB88-vdW": [0.45, 0.45, 11.4, 12.2, 12.8], "RPBE": [-0.37, 0.0, 13.0, 13.1, 13.1], "log10_prefactor": 16.2}]}]}, "competing_reactions": {"fastest_steps_of_each_reactant_and_ligand": {"Ru(CO)4*": [{"step": "Ru(CO)4* → Ru(CO)3* + CO*", "values": "as above"}, {"step": "Ru(CO)4* + O* → Ru(CO)3* + CO2*", "note": "Its top isn't a converged saddle, but is held where a learned potential's was.", "rev-vdW-DF2": [0.9, 1.75, -4.8, -1.5, 0.8], "r²SCAN+rVV10": [0.99, 1.88, -6.2, -2.7, -0.2], "optB88-vdW": [0.87, 1.7, -4.2, -1.1, 1.1], "RPBE": [0.77, 1.67, -4.0, -0.9, 1.3], "log10_prefactor": 13.8}, {"step": "Ru(CO)4* → Ru(CO)4(g)", "rev-vdW-DF2": [4.19, 4.19, -25.0, -17.3, -11.9], "r²SCAN+rVV10": [4.85, 4.85, -32.2, -23.2, -16.9], "optB88-vdW": [3.91, 3.91, -22.1, -14.8, -9.8], "RPBE": [2.11, 2.11, -3.0, 1.0, 3.7], "log10_prefactor": 19.5}], "O2*": [{"step": "O2* → 2 O*", "note": "Its lowest proposed path had no saddle. Any further barrier is the height of a pose on that path over the lowest one.", "rev-vdW-DF2": [-5.12, 0.0, 13.0, 13.1, 13.1], "r²SCAN+rVV10": [-5.59, 0.0, 13.0, 13.1, 13.1], "optB88-vdW": [-5.11, 0.0, 13.0, 13.1, 13.1], "RPBE": [-4.73, 0.0, 13.0, 13.1, 13.1], "log10_prefactor": 13.1}, {"step": "O2* → O2(g)", "rev-vdW-DF2": [1.0, 1.0, 5.8, 7.5, 8.7], "r²SCAN+rVV10": [0.82, 0.82, 7.7, 9.1, 10.1], "optB88-vdW": [1.02, 1.02, 5.5, 7.3, 8.5], "RPBE": [0.36, 0.36, 12.6, 13.1, 13.1], "log10_prefactor": 16.3}], "H2*": [{"step": "H2* → 2 H*", "rev-vdW-DF2": [-0.71, 0.04, 13.0, 13.1, 13.1], "r²SCAN+rVV10": [-0.77, 0.02, 13.0, 13.1, 13.1], "optB88-vdW": [-0.67, 0.05, 13.0, 13.1, 13.1], "RPBE": [-0.66, 0.04, 13.0, 13.1, 13.1], "bonds_at_the_saddle": "H–H 1.18 Å", "log10_prefactor": 13.4}, {"step": "H2* → H2(g)", "rev-vdW-DF2": [0.52, 0.52, 9.1, 9.9, 10.5], "r²SCAN+rVV10": [0.69, 0.69, 7.3, 8.5, 9.3], "optB88-vdW": [0.44, 0.44, 9.9, 10.6, 11.1], "RPBE": [0.28, 0.28, 11.6, 12.0, 12.3], "log10_prefactor": 14.5}], "CO*": [{"step": "CO* → CO(g)", "rev-vdW-DF2": [2.03, 2.03, -5.3, -1.7, 0.8], "r²SCAN+rVV10": [2.22, 2.22, -7.3, -3.4, -0.6], "optB88-vdW": [1.99, 1.99, -4.8, -1.3, 1.1], "RPBE": [1.65, 1.65, -1.2, 1.7, 3.7], "log10_prefactor": 16.2}, {"step": "CO* → C* + O*", "rev-vdW-DF2": [-0.25, 2.03, -8.7, -5.1, -2.5], "r²SCAN+rVV10": [-0.44, 2.07, -9.1, -5.4, -2.8], "optB88-vdW": [-0.18, 2.13, -9.8, -5.9, -3.2], "RPBE": [0.21, 2.42, -12.9, -8.5, -5.4], "bonds_at_the_saddle": "C–O 1.77 Å", "log10_prefactor": 12.8}]}, "the_precursor_alone": {"about": "One dose and purge of the precursor on the clean face at 400 °C, in rev-vdW-DF2's simulation.", "gases_given_off_less_taken_up_per_nm2": {"CO(g)": 560000, "Ru(CO)4(g)": -140000, "Ru3(CO)12(g)": -1600}, "left_on_each_nm2": {}, "one_of_its_routes": "Ru(CO)4(g) → Ru(s) + 4 CO(g)", "steps": [{"step": "Ru(CO)4(g) → Ru(CO)4*", "rev-vdW-DF2": [-4.19, 0.0, 0.7, 2.8, 3.7], "r²SCAN+rVV10": [-4.85, 0.0, -1.1, 1.3, 2.9], "optB88-vdW": [-3.91, 0.0, 0.6, 2.7, 3.7], "RPBE": [-2.11, 0.0, 3.7, 3.7, 3.7]}, {"step": "Ru(CO)4* → Ru(CO)3* + CO*", "values": "as above"}, {"step": "Ru(CO)3* → Ru(CO)2* + CO*", "values": "as above"}, {"step": "Ru(CO)2* → Ru(CO)* + CO*", "values": "as above"}, {"step": "Ru(CO)* → Ru* + CO*", "values": "as above"}, {"step": "CO* → CO(g)", "times": "4", "values": "as above"}, {"step": "Ru* → Ru(s)", "values": "as above"}]}, "by_thermodynamics": {"about": "Each reactant's most favourable overall reaction by itself or with the film, whatever its rate, among the calculated solids and this network's gases, by rev-vdW-DF2's free energy at 300 °C.", "Ru3(CO)12": {"reaction": "Ru3(CO)12(g) → 3 Ru(s) + 6 C(s) + 6 CO2(g)", "electronic energy, and free energy at 200, 300 and 400 °C with each gas at 1 bar, in eV": {"rev-vdW-DF2": [-5.62, -7.98, -8.47, -8.93], "r²SCAN+rVV10": [-5.62, -7.99, -8.47, -8.94], "optB88-vdW": [-5.04, -7.4, -7.89, -8.35], "RPBE": [-4.58, -6.95, -7.43, -7.9]}, "agreement": "The functionals agree on the sign at 300 °C, where they differ by up to 1.04 eV, or 13% of its mean size."}, "O2": {"reaction": "Ru(s) + O2(g) → RuO2(s)", "electronic energy, and free energy at 200, 300 and 400 °C with each gas at 1 bar, in eV": {"rev-vdW-DF2": [-3.52, -2.56, -2.37, -2.18], "r²SCAN+rVV10": [-3.73, -2.77, -2.58, -2.4], "optB88-vdW": [-3.79, -2.83, -2.64, -2.45], "RPBE": [-2.5, -1.54, -1.35, -1.16]}, "agreement": "The functionals agree on the sign at 300 °C, where they differ by up to 1.29 eV, or 58% of its mean size."}, "H2": "none"}, "decomposition_in_the_gas": {"method": "Single points in Gaussian bases in our DFT code, on PBE0-D3(BJ) structures, for the single steps that a search with the learned potential OrbMol-v2 found likeliest. Saddles have transition-state theory's rates, and bonds that break without one a ceiling, from rejoining at every collision. The rates are for 10 Pa of the vapour in 100 Pa of N2, and are forward ones alone, so less is lost where the products rejoin. Surfaces, chains and routes of several steps aren't counted, and can be far faster. Against 5 measured rates of silanes' and aluminium alkyls' eliminations at high pressure, the rates were off by a mean factor of 18.1 in ωB97M-V, 19.8 in PBE0-D3(BJ) and 86.0 in r²SCAN-D4. As free-energy barriers, in ωB97M-V, 8 differences between them of over 0.2 eV (0.68 on average) were 29% off, and 100% had the right sign. So ωB97M-V missed our pass mark (tenfold, with differences under 50% off and 85% right in sign). No transition metal's rate was checked, nor the slowing at low pressure. These rates aren't in the simulation.", "Ru3(CO)12": {"fastest_at_400_°C": "Ru(CO)4 → Ru(CO)3 + CO", "log10 of a ceiling on the calculated channels' forward rate per second at 200, 300 and 400 °C": {"ωB97M-V": [-1.8, 1.8, 3.9], "PBE0-D3(BJ)": [0.5, 3.7, 4.4], "r²SCAN-D4": [1.1, 4.1, 5.3], "ωB97M(2)": [-1.0, 2.4, 4.8]}, "notes_on_the_results": {"doubts": ["The splitting of Ru3(CO)12 isn't counted as decomposition. In ωB97M-V, under 0.1% of the formula units in 10 Pa are single Ru(CO)4 at 100 °C, and 94.7% at 400 °C. The total lacks their reactions with each other, and the oligomers' own channels, but for a neutral ligand's loss."]}}, "O2": {"fastest_at_400_°C": "O2 → 2 O", "log10 of a ceiling on the calculated channels' forward rate per second at 200, 300 and 400 °C": {"ωB97M-V": [-48.3, -38.7, -32.0], "PBE0-D3(BJ)": [-49.1, -39.4, -32.5], "r²SCAN-D4": [-51.4, -41.2, -34.1], "ωB97M(2)": [-47.9, -38.4, -31.7], "CCSD(T)": [-45.8, -36.6, -30.2]}}, "H2": {"fastest_at_400_°C": "H2 → 2 H", "log10 of a ceiling on the calculated channels' forward rate per second at 200, 300 and 400 °C": {"ωB97M-V": [-39.8, -31.6, -25.8], "PBE0-D3(BJ)": [-38.0, -30.1, -24.5], "r²SCAN-D4": [-39.4, -31.3, -25.6], "ωB97M(2)": [-39.8, -31.6, -25.8], "CCSD(T)": [-40.2, -31.9, -26.1]}}}}, "simulated_growth": {"about": "Simulated every 25 °C. Growth is the metal's atoms a nm² in the last cycle, and counts from 0.15. It's unlimited, as in chemical vapour deposition, if it's over 30 or if a dose of the precursor by itself still deposits over a quarter as much after 200 to 1,900 s of it, on the shared steps, which lack any traps or routes that this cycle's add. That deposit may then still be changing, by tenfold or more. What one reactant deposits otherwise is named at about that share, and etching is a net loss of the metal. Such rates assume an endless supply of gas. Self-limited growth needn't be saturated, since the cycle may clear the residues that stop a reactant by itself. A window is where growth is self-limited, the metal's share of the deposit is within 9 at.% of the film's, the precursor doesn't go on depositing with its residues, and no foreign solid is named. One is named only if it's favoured at the end of every dose (in unlimited growth, of the precursor's), among the elements and the incomplete set of compounds, nearly all binary, that were calculated. The face also has to hold over one atom a nm² of each of its foreign elements, even if only in whole ligands, so a solid may be favoured within a window too. Of several, the one that gains most for each of its atoms is named, though another may be more stable. All four functionals put every checked deposition from a halide, a carbonyl or RuO4 too far uphill, by about half of its enthalpy's mean size, so a lack of growth, or etching, may be false even where they agree.", "doubt": "The precursor's carbon has no sink in the model's main runs, so any that stays shuts the face, and limits the growth by assumption. A lack of deposition by the precursor alone, or a window's upper end, is therefore no sign that it's stable. In the other limit, if its carbon can also become graphite with no barrier, which may be too easy, the precursor alone first goes on depositing at 100 °C in rev-vdW-DF2. Only bare C atoms and chains become graphite, so any other fragments can jam the face, and delay that by over 100 K. RuO2 leaves as fast as its vapour pressure in the model allows at 500 °C in RPBE. That rate is an upper bound, and the pressure can be several powers of ten off, so any etching, onset or end of growth there is unsure. Whether rev-vdW-DF2 has a window rests on which adsorbates are assumed to crowd each other.", "rev-vdW-DF2": {"outcomes": {"50 to 75 °C": "self-limited growth", "100 to 375 °C": "unlimited growth", "400 to 650 °C": "unlimited growth, with solid C favoured"}, "°C": [100, 150, 200, 250, 300, 350, 400], "Ru in a cycle": [5.0, 42, 1200, 18000, 160000, 190000, 140000], "Ru from the precursor alone, with no sink for its carbon": [1.7, 39, 1200, 18000, 160000, 190000, 140000], "Ru from the precursor alone, if its residues can form solids, and its carbon graphite, with no barrier": [1.7, 39, 1200, 18000, 160000, 190000, 140000], "C left in broken ligands by its first dose": [0, 0, 0, 0, 0, 0, 0]}, "r²SCAN+rVV10": {"outcomes": {"50 to 75 °C": "self-limited growth, with solid RuO2 favoured", "100 to 125 °C": "self-limited growth", "150 to 425 °C": "unlimited growth", "450 to 650 °C": "unlimited growth, with solid C favoured"}, "°C": [100, 150, 200, 250, 300, 350, 400], "Ru in a cycle": [4.0, 6.6, 88, 1800, 22000, 170000, 220000], "Ru from the precursor alone, with no sink for its carbon": [0.059, 4.5, 86, 1800, 22000, 170000, 220000], "Ru from the precursor alone, if its residues can form solids, and its carbon graphite, with no barrier": [0.059, 4.5, 86, 1800, 22000, 170000, 220000], "C left in broken ligands by its first dose": [0, 0, 0, 0, 0, 0, 0.009]}, "optB88-vdW": {"outcomes": {"50 °C": "self-limited growth, with solid RuO2 favoured", "75 °C": "self-limited growth", "100 to 375 °C": "unlimited growth", "400 to 650 °C": "unlimited growth, with solid C favoured"}, "°C": [100, 150, 200, 250, 300, 350, 400], "Ru in a cycle": [6.5, 130, 3200, 42000, 250000, 200000, 140000], "Ru from the precursor alone, with no sink for its carbon": [2.2, 130, 3200, 42000, 250000, 200000, 140000], "Ru from the precursor alone, if its residues can form solids, and its carbon graphite, with no barrier": [2.2, 130, 3200, 42000, 250000, 200000, 140000], "C left in broken ligands by its first dose": [0, 0, 0, 0, 0, 0, 0]}, "RPBE": {"outcomes": {"50 to 650 °C": "unlimited growth"}, "°C": [100, 150, 200, 250, 300, 350, 400], "Ru in a cycle": [1200, 21000, 140000, 160000, 150000, 140000, 140000], "Ru from the precursor alone, with no sink for its carbon": [1200, 21000, 140000, 160000, 150000, 140000, 140000], "Ru from the precursor alone, if its residues can form solids, and its carbon graphite, with no barrier": [1200, 21000, 140000, 160000, 150000, 140000, 140000], "C left in broken ligands by its first dose": [0, 0, 0, 0, 0, 0, 0]}, "rev-vdW-DF2, if every adsorbate crowds every other": {"50 to 350 °C": "no growth of Ru, with solid RuO2 favoured", "375 to 450 °C": "unlimited growth", "475 to 650 °C": "unlimited growth, with solid C favoured"}}, "one_simulated_cycle": {"about": "Cycle 3 of rev-vdW-DF2's simulation at 75 °C, on each nm². Only the largest amounts are given.", "doses": [{"dose": "Ru3(CO)12", "gases_given_off_less_taken_up": {"CO2(g)": 4.8, "Ru3(CO)12(g)": -1.4, "H2(g)": 0.68, "CO(g)": 0.22}, "left_after_its_purge": {"O*": 11, "CO*": 5.9, "H*": 4.0, "Ru(CO)4*": 1.5}}, {"dose": "O2", "gases_given_off_less_taken_up": {"CO2(g)": 12, "O2(g)": -8.5, "H2(g)": 0.052}, "left_after_its_purge": {"O*": 16, "H*": 3.9}}, {"dose": "H2", "gases_given_off_less_taken_up": {"H2(g)": -0.74, "H2O(g)": 0.014}, "left_after_its_purge": {"O*": 16, "H*": 5.3}}]}, "simulated_window_up_to_400_°C": {"rev-vdW-DF2": "50 to 75 °C", "r²SCAN+rVV10": "100 to 125 °C", "optB88-vdW": "75 °C", "RPBE": "none", "agreement": "The functionals disagree on whether there is one.", "rev-vdW-DF2, if every adsorbate crowds every other": "none", "what the precursor's own deposition leaves of each window if its carbon can also become graphite with no barrier": {"rev-vdW-DF2": "50 to 75 °C", "r²SCAN+rVV10": "100 to 125 °C", "optB88-vdW": "75 °C"}, "solids_within_a_cycle": "At 75 °C rev-vdW-DF2 favours solid RuO2 after O2, by 0.86 eV an atom; and RuO2 after H2, by 0.69 eV an atom. The model keeps such atoms on top, for another dose to remove, so a real film may be less pure, or that solid.", "self-limited growth, without the window's other conditions": {"rev-vdW-DF2": "50 to 75 °C", "r²SCAN+rVV10": "50 to 125 °C", "optB88-vdW": "50 to 75 °C", "RPBE": "none"}}}